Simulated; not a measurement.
{"material": "amorphous Zn₇₇W₁₄Ga₉ oxide", "nominal_atomic_percent": {"Ga": 3.87, "O": 56.99, "W": 6.02, "Zn": 33.12}, "how_its_cells_were_made": "The learned potential PET-MAD-S 1.6 cooled 6 melts of about 100 atoms (starting temperature 2100 to 2700 K) at 47 to 59 K/ps, with its pressure corrected to DFT's, to 45% of their starting temperature, and then to 300 K in a few ps. VASP, in r²SCAN+rVV10 without spin, then relaxed each glass's atoms and volume at 0 K. Springs kept the hot anions from pairing. So fast a quench leaves more disorder than a real glass has, and the composition may really crystallise or unmix.", "cell": "Number 4 of 6. One cell's values scatter about the glass's.", "atoms_in_the_cell": {"Ga": 4, "O": 58, "W": 6, "Zn": 34}, "structure": {"method": "A learned potential's quench, last relaxed in r²SCAN+rVV10 by our DFT code.", "cubic_cell_side_angstrom": 10.807, "positions_angstrom": {"Ga": [[5.35, 0.1, 1.49], [4.09, 8.3, 1.26], [6.65, 9.08, 9.7], [6.09, 6.32, 7.97]], "O": [[0.55, 10.8, 1.18], [2.57, 2.12, 1.6], [9.56, 1.49, 7.62], [3.69, 10.12, 1.78], [9.62, 0.75, 4.74], [2.57, 7.53, 2.21], [6.47, 10.47, 2.95], [1.19, 4.96, 0.78], [5.74, 4.75, 8.98], [5.36, 8.83, 6.17], [1.18, 10.66, 3.77], [1.8, 4.66, 8.3], [5.57, 1.11, 10.76], [10.55, 9.71, 9.58], [8.44, 8.5, 5.09], [5.78, 4.18, 1.19], [3.16, 8.93, 4.54], [2.56, 6.36, 5.48], [4.94, 6.76, 4.82], [7.52, 10.48, 8.72], [3.59, 4.37, 2.85], [7.65, 7.3, 2.77], [4.35, 3.81, 6.31], [0.27, 7.7, 4.22], [10.8, 9.84, 6.92], [8.34, 2.95, 4.25], [8.93, 0.49, 0.42], [10.71, 8.06, 1.06], [10.23, 4.16, 7.48], [5.07, 1.88, 2.42], [1.11, 6.98, 9.39], [9.22, 9.69, 2.51], [3.66, 3.73, 10.66], [6.96, 0.43, 5.69], [4.29, 6.69, 7.66], [9.58, 5.69, 9.4], [6.95, 5.96, 6.39], [2.72, 8.75, 7.24], [0.64, 2.31, 9.94], [3.83, 1.11, 4.65], [0.59, 4.24, 3.84], [2.57, 10.62, 9.57], [8.3, 8.78, 0.06], [5.08, 9.55, 8.8], [4.89, 1.41, 7.72], [8.61, 4.85, 2.11], [3.64, 7.24, 10.54], [10.27, 2.61, 2.23], [6.44, 4.83, 3.6], [7.5, 3.3, 6.96], [8.22, 2.86, 10.18], [7.2, 6.0, 0.36], [10.75, 6.72, 6.85], [5.13, 6.77, 2.08], [5.78, 9.09, 0.64], [9.41, 5.36, 4.7], [1.7, 1.3, 6.89], [7.12, 7.51, 8.84]], "W": [[0.25, 5.81, 8.35], [10.06, 9.69, 0.49], [6.7, 5.86, 2.16], [9.47, 3.99, 3.43], [4.21, 3.24, 1.63], [3.74, 8.0, 5.89]], "Zn": [[7.4, 1.04, 10.16], [10.21, 8.38, 5.9], [4.29, 5.51, 10.12], [6.98, 4.23, 10.4], [1.76, 3.87, 10.16], [8.4, 1.74, 5.97], [1.55, 8.82, 3.29], [1.55, 10.28, 8.0], [6.79, 7.64, 5.32], [1.84, 0.95, 0.08], [3.61, 8.31, 8.94], [10.37, 0.65, 2.93], [4.33, 0.51, 9.36], [0.49, 2.38, 7.89], [1.43, 6.85, 0.64], [5.59, 0.67, 4.39], [3.49, 1.85, 6.35], [9.87, 2.24, 0.31], [6.02, 10.55, 7.25], [0.54, 0.4, 5.56], [5.55, 4.89, 5.29], [2.85, 0.52, 3.15], [8.16, 10.31, 4.35], [3.16, 5.16, 6.97], [8.8, 3.1, 8.4], [0.71, 5.92, 4.84], [8.57, 4.84, 6.36], [9.36, 10.45, 8.1], [3.54, 6.3, 3.44], [9.45, 7.89, 3.31], [8.53, 7.01, 10.18], [1.31, 3.65, 2.15], [5.7, 3.15, 7.65], [7.39, 9.1, 1.86]]}}, "density": {"method": "The volume that VASP's r²SCAN+rVV10 gave after the learned potential's quench.", "known_error": "It was 4% from the measured density (root mean square) in 45 oxide glasses and dense films.", "g_per_cm3": 5.96}, "thermal_conductivity": {"method": "Calculated by the harmonic theory of Allen and Feldman, in r²SCAN+rVV10 without spin, by our plane-wave PAW DFT code. That relaxed the cell's atoms again at its volume, to 0.003 eV/Å, and found its force constants by perturbation theory, at 500 eV and Γ. They were interpolated to 4×4×4 wavevectors, with the long-ranged forces of the Born charges. A mode's diffusivity sums its couplings to the others by the heat flux, and we gave that sum's delta function a Gaussian's standard deviation of 0.94 meV, which is four spacings of the lower half of the modes. The modes have Bose–Einstein statistics, and the structure is frozen at every temperature. Anharmonicity, the long free paths of sound waves, any electrons' heat and a film's interfaces are left out.", "known_error": "It usually reads low, and it failed its check on films. For about 55 bulk oxide glasses at room temperature, it gave a median 0.8 of the measured value, and 0.65 to 1.1 for eight in ten. About a quarter of those were measured as diffusivities, which we multiplied by our own heat capacities. For 19 oxide and nitride films the median was 0.8 too, but that range was 0.5 to 1.6, and it predicted the changes between one laboratory's films no better than assuming none. In–Zn and In–Ga–Zn oxides read 0.45 to 0.75, and no oxide of Hf or Zr could be checked. Other temperatures are nearly unchecked, and the cold values can be much lower still, as Si₃N₄'s was at 100 K.", "at_300_k_w_per_m_k": 0.701, "along_x_y_and_z_at_300_k_w_per_m_k": [0.722, 0.662, 0.72], "by_temperature_w_per_m_k": {"100 K": 0.411, "150 K": 0.529, "200 K": 0.609, "250 K": 0.663, "300 K": 0.701, "400 K": 0.748, "500 K": 0.773, "600 K": 0.789}}, "dielectric_response": {"method": "Perturbation theory in r²SCAN+rVV10 by our DFT code, on a shifted 2×2×2 mesh, with the ions' part from the harmonic modes at Γ. One soft mode can dominate that part in a cell.", "known_error": "These weren't themselves checked against measurements. In 356 oxide cells both constants were a median 2% above those of a method in VASP, whose static constant erred by about 25% against measured oxides. That one was 1.6 to 1.8 times too high for five of nine films with much La or Zr, and only 0.4 to 0.6 of the four highest measured constants, those of Nb₂O₅, SrTa₂O₆, LaLuO₃ and a bismuth borate.", "electronic_dielectric_constant": 4.11, "static_dielectric_constant": 17.3, "mean_born_charges_e": {"Ga": 2.99, "O": -2.07, "W": 5.71, "Zn": 2.17}}, "run_times": ["r²SCAN+rVV10 relaxation, perturbation theory with a field and Allen–Feldman sums in our DFT code (102 atoms): 463 s on 16 vCPUs (AMD EPYC)."]}